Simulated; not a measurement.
{"series": "Core levels after adsorption of SiMe3(NMe2) on bare HfO₂", "what_changes": "its form and face", "about": "These values are gathered from the members' own records, and the series may have further members that aren't given here. A pair of members is compared in the methods that have both. The methods disagree on it if two put it in opposite orders, each by more than any stated margin, and it's otherwise too close to tell if one is within that margin. Signs are counted likewise. A percentage is null where the mean size is within the margin. Agreement between methods doesn't show that they're right.", "quantities": [{"quantity": "Si 2p3/2 binding energy from the clean face's vacuum level, in eV", "methods_and_checks": ["Plane-wave PAW DFT in VASP 6.6.1, as the difference of total energies with and without a core hole, corrected on a surface for the hole's periodic images. Each functional takes the same structure, which r²SCAN+rVV10 in our DFT code relaxed, mostly from a learned potential's proposal. Each element's binding energies are tied to one measured line, so the functionals' agreement on their size shows little, and it's their changes between members that test them. The runs have a frozen core, and on our test molecules r²SCAN's 2p shifts of Al, Si, P and S were on average 6 to 7% larger than all-electron PySCF's, by up to 0.6 eV, and some metals' were off by as large a share or more. A small shift whose initial- and final-state parts nearly cancel can be off by a larger one. A member with unlike atoms of an element gives the sort that its note names. Unless the quantity names an element, that atom can be of another element from one member to the next, as the one that binds comes first. Outside metals each face has its own zero, its vacuum level, so a change of binding energy between faces includes that of their potentials, and spectra wouldn't show it as it stands. Members can differ in their site and coverage, and their own records have the known errors."], "members": [{"member": "bare monoclinic HfO₂(-111)", "note": "2p3/2 of Si in SiMe3(NMe2), bonded to N and 3 C; its sort is unchecked against measurements", "r²SCAN": 106.24, "HSE06": 106.27, "PBEsol": 106.2}, {"member": "bare monoclinic HfO₂(001)", "note": "2p3/2 of Si in SiMe3(NMe2), bonded to N and 3 C; its own record has a doubt; its sort is unchecked against measurements", "r²SCAN": 106.53, "HSE06": 106.58, "PBEsol": 106.46}], "agreement": {"margin": 0.1, "all methods": {"on_each_member's_sign": {"agree": 2, "disagree": 0}, "on_each_pair's_order": {"agree": 1, "disagree": 0}}, "HSE06 against r²SCAN": {"on_each_member's_sign": {"agree": 2, "disagree": 0}, "on_each_pair's_order": {"agree": 1, "disagree": 0}, "mean_difference": 0.04, "mean_absolute_difference_as_percent_of_the_mean_size": 0.0, "mean_absolute_difference_in_changes_between_members_as_percent_of_their_mean_size": 6.9}, "PBEsol against r²SCAN": {"on_each_member's_sign": {"agree": 2, "disagree": 0}, "on_each_pair's_order": {"agree": 1, "disagree": 0}, "mean_difference": -0.055, "mean_absolute_difference_as_percent_of_the_mean_size": 0.1, "mean_absolute_difference_in_changes_between_members_as_percent_of_their_mean_size": 10.3}}}, {"quantity": "shift from free SiMe3(NMe2)'s Si bonded to N and 3 C, in eV", "methods_and_checks": ["Plane-wave PAW DFT in VASP 6.6.1, as the difference of total energies with and without a core hole, corrected on a surface for the hole's periodic images. Each functional takes the same structure, which r²SCAN+rVV10 in our DFT code relaxed, mostly from a learned potential's proposal. Each element's binding energies are tied to one measured line, so the functionals' agreement on their size shows little, and it's their changes between members that test them. The runs have a frozen core, and on our test molecules r²SCAN's 2p shifts of Al, Si, P and S were on average 6 to 7% larger than all-electron PySCF's, by up to 0.6 eV, and some metals' were off by as large a share or more. A small shift whose initial- and final-state parts nearly cancel can be off by a larger one. A member with unlike atoms of an element gives the sort that its note names. Unless the quantity names an element, that atom can be of another element from one member to the next, as the one that binds comes first. Outside metals each face has its own zero, its vacuum level, so a change of binding energy between faces includes that of their potentials, and spectra wouldn't show it as it stands. Members can differ in their site and coverage, and their own records have the known errors."], "members": [{"member": "bare monoclinic HfO₂(-111)", "note": "2p3/2 of Si in SiMe3(NMe2), bonded to N and 3 C; counted from free SiMe3(NMe2)'s Si bonded to N and 3 C; its sort is unchecked against measurements", "r²SCAN": 0.38, "HSE06": 0.39, "PBEsol": 0.34}, {"member": "bare monoclinic HfO₂(001)", "note": "2p3/2 of Si in SiMe3(NMe2), bonded to N and 3 C; counted from free SiMe3(NMe2)'s Si bonded to N and 3 C; its own record has a doubt; its sort is unchecked against measurements", "r²SCAN": 0.68, "HSE06": 0.71, "PBEsol": 0.6}], "agreement": {"margin": 0.1, "all methods": {"on_each_member's_sign": {"agree": 2, "disagree": 0}, "on_each_pair's_order": {"agree": 1, "disagree": 0}}, "HSE06 against r²SCAN": {"on_each_member's_sign": {"agree": 2, "disagree": 0}, "on_each_pair's_order": {"agree": 1, "disagree": 0}, "mean_difference": 0.02, "mean_absolute_difference_as_percent_of_the_mean_size": 3.8, "mean_absolute_difference_in_changes_between_members_as_percent_of_their_mean_size": 6.7}, "PBEsol against r²SCAN": {"on_each_member's_sign": {"agree": 2, "disagree": 0}, "on_each_pair's_order": {"agree": 1, "disagree": 0}, "mean_difference": -0.06, "mean_absolute_difference_as_percent_of_the_mean_size": 11.3, "mean_absolute_difference_in_changes_between_members_as_percent_of_their_mean_size": 13.3}}}, {"quantity": "N 1s binding energy from the clean face's vacuum level, in eV", "methods_and_checks": ["Plane-wave PAW DFT in VASP 6.6.1, as the difference of total energies with and without a core hole, corrected on a surface for the hole's periodic images. Each functional takes the same structure, which r²SCAN+rVV10 in our DFT code relaxed, mostly from a learned potential's proposal. Each element's binding energies are tied to one measured line, so the functionals' agreement on their size shows little, and it's their changes between members that test them. The runs have a frozen core, and on our test molecules r²SCAN's 2p shifts of Al, Si, P and S were on average 6 to 7% larger than all-electron PySCF's, by up to 0.6 eV, and some metals' were off by as large a share or more. A small shift whose initial- and final-state parts nearly cancel can be off by a larger one. A member with unlike atoms of an element gives the sort that its note names. Unless the quantity names an element, that atom can be of another element from one member to the next, as the one that binds comes first. Outside metals each face has its own zero, its vacuum level, so a change of binding energy between faces includes that of their potentials, and spectra wouldn't show it as it stands. Members can differ in their site and coverage, and their own records have the known errors."], "members": [{"member": "bare monoclinic HfO₂(-111)", "note": "1s of N in SiMe3(NMe2), bonded to 2 C and Si, and to Hf of the surface; its sort is unchecked against measurements", "r²SCAN": 404.38, "HSE06": 404.45, "PBEsol": 404.5}, {"member": "bare monoclinic HfO₂(001)", "note": "1s of N in SiMe3(NMe2), bonded to 2 C and Si, and to Hf of the surface; its own record has a doubt; its sort is unchecked against measurements", "r²SCAN": 405.02, "HSE06": 405.13, "PBEsol": 405.11}], "agreement": {"margin": 0.1, "all methods": {"on_each_member's_sign": {"agree": 2, "disagree": 0}, "on_each_pair's_order": {"agree": 1, "disagree": 0}}, "HSE06 against r²SCAN": {"on_each_member's_sign": {"agree": 2, "disagree": 0}, "on_each_pair's_order": {"agree": 1, "disagree": 0}, "mean_difference": 0.09, "mean_absolute_difference_as_percent_of_the_mean_size": 0.0, "mean_absolute_difference_in_changes_between_members_as_percent_of_their_mean_size": 6.3}, "PBEsol against r²SCAN": {"on_each_member's_sign": {"agree": 2, "disagree": 0}, "on_each_pair's_order": {"agree": 1, "disagree": 0}, "mean_difference": 0.105, "mean_absolute_difference_as_percent_of_the_mean_size": 0.0, "mean_absolute_difference_in_changes_between_members_as_percent_of_their_mean_size": 4.7}}}, {"quantity": "shift from free SiMe3(NMe2)'s N bonded to 2 C and Si, in eV", "methods_and_checks": ["Plane-wave PAW DFT in VASP 6.6.1, as the difference of total energies with and without a core hole, corrected on a surface for the hole's periodic images. Each functional takes the same structure, which r²SCAN+rVV10 in our DFT code relaxed, mostly from a learned potential's proposal. Each element's binding energies are tied to one measured line, so the functionals' agreement on their size shows little, and it's their changes between members that test them. The runs have a frozen core, and on our test molecules r²SCAN's 2p shifts of Al, Si, P and S were on average 6 to 7% larger than all-electron PySCF's, by up to 0.6 eV, and some metals' were off by as large a share or more. A small shift whose initial- and final-state parts nearly cancel can be off by a larger one. A member with unlike atoms of an element gives the sort that its note names. Unless the quantity names an element, that atom can be of another element from one member to the next, as the one that binds comes first. Outside metals each face has its own zero, its vacuum level, so a change of binding energy between faces includes that of their potentials, and spectra wouldn't show it as it stands. Members can differ in their site and coverage, and their own records have the known errors."], "members": [{"member": "bare monoclinic HfO₂(-111)", "note": "1s of N in SiMe3(NMe2), bonded to 2 C and Si, and to Hf of the surface; counted from free SiMe3(NMe2)'s N bonded to 2 C and Si; its sort is unchecked against measurements", "r²SCAN": 0.64, "HSE06": 0.68, "PBEsol": 0.61}, {"member": "bare monoclinic HfO₂(001)", "note": "1s of N in SiMe3(NMe2), bonded to 2 C and Si, and to Hf of the surface; counted from free SiMe3(NMe2)'s N bonded to 2 C and Si; its own record has a doubt; its sort is unchecked against measurements", "r²SCAN": 1.28, "HSE06": 1.37, "PBEsol": 1.22}], "agreement": {"margin": 0.1, "all methods": {"on_each_member's_sign": {"agree": 2, "disagree": 0}, "on_each_pair's_order": {"agree": 1, "disagree": 0}}, "HSE06 against r²SCAN": {"on_each_member's_sign": {"agree": 2, "disagree": 0}, "on_each_pair's_order": {"agree": 1, "disagree": 0}, "mean_difference": 0.065, "mean_absolute_difference_as_percent_of_the_mean_size": 6.8, "mean_absolute_difference_in_changes_between_members_as_percent_of_their_mean_size": 7.8}, "PBEsol against r²SCAN": {"on_each_member's_sign": {"agree": 2, "disagree": 0}, "on_each_pair's_order": {"agree": 1, "disagree": 0}, "mean_difference": -0.045, "mean_absolute_difference_as_percent_of_the_mean_size": 4.7, "mean_absolute_difference_in_changes_between_members_as_percent_of_their_mean_size": 4.7}}}, {"quantity": "C 1s binding energy from the clean face's vacuum level, in eV", "methods_and_checks": ["Plane-wave PAW DFT in VASP 6.6.1, as the difference of total energies with and without a core hole, corrected on a surface for the hole's periodic images. Each functional takes the same structure, which r²SCAN+rVV10 in our DFT code relaxed, mostly from a learned potential's proposal. Each element's binding energies are tied to one measured line, so the functionals' agreement on their size shows little, and it's their changes between members that test them. The runs have a frozen core, and on our test molecules r²SCAN's 2p shifts of Al, Si, P and S were on average 6 to 7% larger than all-electron PySCF's, by up to 0.6 eV, and some metals' were off by as large a share or more. A small shift whose initial- and final-state parts nearly cancel can be off by a larger one. A member with unlike atoms of an element gives the sort that its note names. Unless the quantity names an element, that atom can be of another element from one member to the next, as the one that binds comes first. Outside metals each face has its own zero, its vacuum level, so a change of binding energy between faces includes that of their potentials, and spectra wouldn't show it as it stands. Members can differ in their site and coverage, and their own records have the known errors."], "members": [{"member": "bare monoclinic HfO₂(-111)", "note": "1s of C in SiMe3(NMe2), bonded to 3 H and N; the mean of 1 at 290.77 and 1 at 291.03 in r²SCAN; its sort is unchecked against measurements", "r²SCAN": 290.9, "HSE06": 290.93, "PBEsol": 290.84}, {"member": "bare monoclinic HfO₂(001)", "note": "1s of C in SiMe3(NMe2), bonded to 3 H and Si; its own record has a doubt; its sort is unchecked against measurements", "r²SCAN": 289.68, "HSE06": 289.73, "PBEsol": 289.67}]}, {"quantity": "shift from free SiMe3(NMe2)'s C bonded to 3 H and N, in eV", "methods_and_checks": ["Plane-wave PAW DFT in VASP 6.6.1, as the difference of total energies with and without a core hole, corrected on a surface for the hole's periodic images. Each functional takes the same structure, which r²SCAN+rVV10 in our DFT code relaxed, mostly from a learned potential's proposal. Each element's binding energies are tied to one measured line, so the functionals' agreement on their size shows little, and it's their changes between members that test them. The runs have a frozen core, and on our test molecules r²SCAN's 2p shifts of Al, Si, P and S were on average 6 to 7% larger than all-electron PySCF's, by up to 0.6 eV, and some metals' were off by as large a share or more. A small shift whose initial- and final-state parts nearly cancel can be off by a larger one. A member with unlike atoms of an element gives the sort that its note names. Unless the quantity names an element, that atom can be of another element from one member to the next, as the one that binds comes first. Outside metals each face has its own zero, its vacuum level, so a change of binding energy between faces includes that of their potentials, and spectra wouldn't show it as it stands. Members can differ in their site and coverage, and their own records have the known errors."], "members": [{"member": "bare monoclinic HfO₂(-111)", "note": "1s of C in SiMe3(NMe2), bonded to 3 H and N; the mean of 1 at -0.40 and 1 at -0.13 in r²SCAN; counted from free SiMe3(NMe2)'s C bonded to 3 H and N; its sort is unchecked against measurements", "r²SCAN": -0.26, "HSE06": -0.25, "PBEsol": -0.3}, {"member": "bare monoclinic HfO₂(001)", "note": "1s of C in SiMe3(NMe2), bonded to 3 H and N; counted from free SiMe3(NMe2)'s C bonded to 3 H and N; its own record has a doubt; its sort is unchecked against measurements", "r²SCAN": 0.27, "HSE06": 0.31, "PBEsol": 0.2}], "agreement": {"margin": 0.1, "all methods": {"on_each_member's_sign": {"agree": 2, "disagree": 0}, "on_each_pair's_order": {"agree": 1, "disagree": 0}}, "HSE06 against r²SCAN": {"on_each_member's_sign": {"agree": 2, "disagree": 0}, "on_each_pair's_order": {"agree": 1, "disagree": 0}, "mean_difference": 0.025, "mean_absolute_difference_as_percent_of_the_mean_size": 9.4, "mean_absolute_difference_in_changes_between_members_as_percent_of_their_mean_size": 5.7}, "PBEsol against r²SCAN": {"on_each_member's_sign": {"agree": 2, "disagree": 0}, "on_each_pair's_order": {"agree": 1, "disagree": 0}, "mean_difference": -0.055, "mean_absolute_difference_as_percent_of_the_mean_size": 20.8, "mean_absolute_difference_in_changes_between_members_as_percent_of_their_mean_size": 5.7}}}, {"quantity": "shift from free SiMe3(NMe2)'s C bonded to 3 H and Si, in eV", "methods_and_checks": ["Plane-wave PAW DFT in VASP 6.6.1, as the difference of total energies with and without a core hole, corrected on a surface for the hole's periodic images. Each functional takes the same structure, which r²SCAN+rVV10 in our DFT code relaxed, mostly from a learned potential's proposal. Each element's binding energies are tied to one measured line, so the functionals' agreement on their size shows little, and it's their changes between members that test them. The runs have a frozen core, and on our test molecules r²SCAN's 2p shifts of Al, Si, P and S were on average 6 to 7% larger than all-electron PySCF's, by up to 0.6 eV, and some metals' were off by as large a share or more. A small shift whose initial- and final-state parts nearly cancel can be off by a larger one. A member with unlike atoms of an element gives the sort that its note names. Unless the quantity names an element, that atom can be of another element from one member to the next, as the one that binds comes first. Outside metals each face has its own zero, its vacuum level, so a change of binding energy between faces includes that of their potentials, and spectra wouldn't show it as it stands. Members can differ in their site and coverage, and their own records have the known errors."], "members": [{"member": "bare monoclinic HfO₂(-111)", "note": "1s of C in SiMe3(NMe2), bonded to 3 H and Si; counted from free SiMe3(NMe2)'s C bonded to 3 H and Si (the one at 289.62 eV in r²SCAN, 1.88 Å from its heavy neighbour); its sort is unchecked against measurements. Of its like atoms that share a line, only the one with the hole gives the shift. They differ in the gas, so a step to another member can include a change of atom.", "r²SCAN": 0.3, "HSE06": 0.3, "PBEsol": 0.26}, {"member": "bare monoclinic HfO₂(001)", "note": "1s of C in SiMe3(NMe2), bonded to 3 H and Si; counted from free SiMe3(NMe2)'s C bonded to 3 H and Si (the one at 289.62 eV in r²SCAN, 1.88 Å from its heavy neighbour); its own record has a doubt; its sort is unchecked against measurements. Of its like atoms that share a line, only the one with the hole gives the shift. They differ in the gas, so a step to another member can include a change of atom.", "r²SCAN": 0.06, "HSE06": 0.08, "PBEsol": -0.02}], "agreement": {"margin": 0.1, "all methods": {"on_each_member's_sign": {"agree": 1, "disagree": 0, "too_close_to_tell": 1}, "on_each_pair's_order": {"agree": 1, "disagree": 0}}, "HSE06 against r²SCAN": {"on_each_member's_sign": {"agree": 1, "disagree": 0, "too_close_to_tell": 1}, "on_each_pair's_order": {"agree": 1, "disagree": 0}, "mean_difference": 0.01, "mean_absolute_difference_as_percent_of_the_mean_size": 5.6, "mean_absolute_difference_in_changes_between_members_as_percent_of_their_mean_size": 8.3}, "PBEsol against r²SCAN": {"on_each_member's_sign": {"agree": 1, "disagree": 0, "too_close_to_tell": 1}, "on_each_pair's_order": {"agree": 1, "disagree": 0}, "mean_difference": -0.06, "mean_absolute_difference_as_percent_of_the_mean_size": 33.3, "mean_absolute_difference_in_changes_between_members_as_percent_of_their_mean_size": 16.7}}}, {"quantity": "shift from the substrate's own line, of a surface atom that the species has changed, in eV", "methods_and_checks": ["Plane-wave PAW DFT in VASP 6.6.1, as the difference of total energies with and without a core hole, corrected on a surface for the hole's periodic images. Each functional takes the same structure, which r²SCAN+rVV10 in our DFT code relaxed, mostly from a learned potential's proposal. Each element's binding energies are tied to one measured line, so the functionals' agreement on their size shows little, and it's their changes between members that test them. The runs have a frozen core, and on our test molecules r²SCAN's 2p shifts of Al, Si, P and S were on average 6 to 7% larger than all-electron PySCF's, by up to 0.6 eV, and some metals' were off by as large a share or more. A small shift whose initial- and final-state parts nearly cancel can be off by a larger one. A member with unlike atoms of an element gives the sort that its note names. Unless the quantity names an element, that atom can be of another element from one member to the next, as the one that binds comes first. Outside metals each face has its own zero, its vacuum level, so a change of binding energy between faces includes that of their potentials, and spectra wouldn't show it as it stands. Members can differ in their site and coverage, and their own records have the known errors."], "members": [{"member": "bare monoclinic HfO₂(-111)", "note": "4f7/2 of surface Hf bonded to 6 O, and to N of the species; its sort is unchecked against measurements", "r²SCAN": -0.12, "HSE06": -0.1, "PBEsol": -0.11}, {"member": "bare monoclinic HfO₂(001)", "note": "4f7/2 of surface Hf bonded to 4 O, and to N of the species; its own record has a doubt; its sort is unchecked against measurements", "r²SCAN": 0.03, "HSE06": 0.06, "PBEsol": 0.04}], "agreement": {"margin": 0.1, "all methods": {"on_each_member's_sign": {"agree": 0, "disagree": 0, "too_close_to_tell": 2}, "on_each_pair's_order": {"agree": 1, "disagree": 0}}, "HSE06 against r²SCAN": {"on_each_member's_sign": {"agree": 0, "disagree": 0, "too_close_to_tell": 2}, "on_each_pair's_order": {"agree": 1, "disagree": 0}, "mean_difference": 0.025, "mean_absolute_difference_as_percent_of_the_mean_size": null, "mean_absolute_difference_in_changes_between_members_as_percent_of_their_mean_size": 6.7}, "PBEsol against r²SCAN": {"on_each_member's_sign": {"agree": 1, "disagree": 0, "too_close_to_tell": 1}, "on_each_pair's_order": {"agree": 1, "disagree": 0}, "mean_difference": 0.01, "mean_absolute_difference_as_percent_of_the_mean_size": null, "mean_absolute_difference_in_changes_between_members_as_percent_of_their_mean_size": 0.0}}}]}